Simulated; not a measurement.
{"formula": "Ca2Ni21B6", "space_group": "Fm-3m", "property": "relaxed structure and formation energy", "method": {"name": "r²SCAN", "program": "dft", "known_error": "On magnetic metals in our tests, it missed measured formation enthalpies by 0.08 eV per atom and volumes by 2% on average. Its competing phases and elements may have used one too. Put on one zero, their energies agreed within 0.13 meV per atom in nine of ten, but about one magnetic run in fifty ended in another state."}, "notes": ["A learned potential took the relaxation's first steps, and DFT finished it. No distortion of lower symmetry was looked for, except any that an order of spins or orbitals brings, so the crystal may be unstable against one.", "The hull is built from a list of measured and predicted phases of these elements, in the same method. Most of those were relaxed by a learned potential and then loosely by DFT, which in a few left the potential's cell as it was.", "In our tests the cohesive energies of 22 transition metals missed by 0.4 eV per atom on average, and a compound carries its elements' errors in proportion.", "The states at the Fermi level are averaged over about 0.1 eV.", "A label such as Ni1 counts that element's sites, in the structure's order.", "The formation energy is relative to fcc Ca, ferromagnetic fcc Ni and α-rhombohedral B.", "Our list of phases has no other structure of this formula, so none was compared."], "caution": "Some of these results are doubtful; see the notes after them.", "values": {"formation_energy_eV_per_atom": -0.218, "energy_above_hull_meV_per_atom": 40, "cohesive_energy_eV_per_atom": 5.01, "band_gap_eV": 0.0, "states_at_fermi_level_per_eV_per_atom": 0.6, "unenhanced_sommerfeld_coefficient_mJ_per_K2_per_mol_of_atoms": 1.41, "density_g_per_cm3": 7.77, "volume_Å3_per_atom": 10.15, "magnetic_order": "antiferromagnetic", "kind_of_order_is_decided_in_this_method": false, "net_moment_μB_per_formula_unit": 0.0, "dimensions_of_bonding": 3, "is_polar": false, "nearest_neighbours_Å": {"Ni–B": 2.07, "Ni–Ni": 2.37, "Ca–Ni": 2.52}, "neighbours": {"Ca": "16 Ni (4 at 2.52 and 12 at 2.91 Å)", "Ni1": "12 Ni at 2.50 Å", "Ni2": "3 B at 2.07 Å, 9 Ni (3 at 2.37 and 6 at 2.67 Å) and 1 Ca at 2.52 Å", "Ni3": "2 B at 2.09 Å (154° apart), 10 Ni (1 at 2.46, 5 at 2.50 and 4 at 2.67 Å) and 2 Ca at 2.91 Å", "B": "8 Ni (4 at 2.07 and 4 at 2.09 Å) [BNi₈ square antiprism]"}, "lowest_mixture_of_other_formulas": [{"formula": "CaNi12B6", "space_group": "R-3m", "share_of_atoms": 0.524, "formation_energy_eV_per_atom": -0.36, "structure_is_from": "the Materials Project"}, {"formula": "CaNi4B", "space_group": "P6/mmm", "share_of_atoms": 0.248, "formation_energy_eV_per_atom": -0.279, "structure_is_from": "the Materials Project"}, {"formula": "Ni", "share_of_atoms": 0.228}], "energy_above_that_mixture_meV_per_atom": 40}, "structure": {"cell": {"a": 10.561}, "sites": [["Ca", "8c", 0.25, 0.25, 0.25], ["Ni", "4a", 0, 0, 0], ["Ni", "32f", 0.3877, 0.3877, 0.3877], ["Ni", "48h", 0, 0.1676, 0.1676], ["B", "24e", 0.2722, 0, 0]], "relaxed_in": "r²SCAN", "before_relaxation": {"source": "a calculated one from the Materials Project", "space_group": "Fm-3m", "cell": {"a": 10.679}, "sites": [["Ca", "8c", 0.25, 0.25, 0.25], ["Ni", "4a", 0, 0, 0], ["Ni", "32f", 0.3879, 0.3879, 0.3879], ["Ni", "48h", 0, 0.1673, 0.1673], ["B", "24e", 0.2721, 0, 0]]}}, "notes_on_the_results": {"notes": ["The relaxed crystal is itself among the listed phases, one from the Materials Project, and the Materials Project or the COD lists a sample in its space group.", "The magnetic order is undecided, since the lowest states are too close to rank with confidence. DFT often gives a metal weak moments that the real one lacks, so this one's may not be real.", "In its magnetic order, a distortion shifts atoms by up to 0.02 Å, which is averaged out in the structure that is given."]}, "run_times": {"relaxation_and_ground_state": ["The learned potential PET-OMat, first guess at the structure, which DFT may not use (29 atoms): 7 s on 4 vCPUs (Intel Xeon).", "r²SCAN single point, 4 runs (29 atoms): from 15 s (5×5×5 k-mesh, light settings) to 37 s (3×3×3 k-mesh, spin-polarised) on 4 vCPUs (AMD EPYC), summing to 1.9 min.", "r²SCAN single point, 8 runs (spin-polarised): from 31 s (29 atoms, 7×7×7 k-mesh) to 5.5 min (116 atoms, 128 k-points) on 16 vCPUs (AMD EPYC), summing to 18 min.", "r²SCAN relaxation, 3 runs (spin-polarised, 5 steps): from 25 s (29 atoms, 5×5×5 k-mesh) to 4.5 min (116 atoms, 32 k-points) on 16 vCPUs (AMD EPYC), summing to 6.0 min.", "r²SCAN single point with band energies (116 atoms, 128 k-points, bands at 42 k-points, spin-polarised): 17 min on 16 vCPUs (AMD EPYC).", "Together these used 11 vCPU-hours."]}}